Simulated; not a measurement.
{"formula": "CaAg2Ga4", "space_group": "C2/m", "property": "Bader charges", "method": {"name": "r²SCAN, with Bader's analysis of the density", "program": "our DFT code", "known_error": "In our tests on over 100 crystals, our DFT code's and VASP's mean charges of an element differed by 0.01 e in the median, and by about 0.3 e at most, in perchlorates, where our DFT code's match a calculation with all the electrons."}, "notes": ["A Bader charge is not an oxidation state: in a salt it's usually smaller, and in an alloy it also counts how the atoms share the space.", "Our own script averages the atoms' charges, and gives any maximum of the density on a bond between two like atoms of a non-metal or metalloid to those atoms.", "Electrons between the atoms, as in an electride, count as an atom's unless the density has a maximum there."], "structure": {"cell": {"a": 9.244, "b": 6.702, "c": 5.174, "beta": 123.25}, "sites": [["Ca", "2a", 0, 0, 0], ["Ag", "4i", 0.4308, 0, 0.1809], ["Ga", "8j", 0.1846, 0.194, 0.6544]], "relaxed_in": "r²SCAN", "starting_structure": "a calculated one from the Alexandria database"}, "values": {"mean_charges_e": {"Ca": 1.37, "Ag": -0.33, "Ga": -0.18}, "mean_basin_volumes_Å3": {"Ca": 14.1, "Ag": 20.6, "Ga": 19.7}}, "ground_state": {"method": "r²SCAN", "program": "our DFT code", "energy_above_hull_meV_per_atom": 112, "magnetic_order": "none"}, "run_times": {"this_property": ["Our DFT code, r²SCAN single point with Bader charges (7 atoms, 640 k-points): 32 s on 4 vCPUs (AMD EPYC)."]}}